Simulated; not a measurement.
{"formula": "Ba6RhP2Br3", "space_group": "C2/m", "property": "relaxed structure and formation energy", "method": {"name": "r²SCAN+rVV10", "program": "dft"}, "notes": ["A learned potential took the relaxation's first steps, and DFT finished it. No distortion of lower symmetry was looked for, except any that an order of spins or orbitals brings, so the crystal may be unstable against one.", "The hull is built from a list of measured and predicted phases of these elements, in the same method. Most of those were relaxed by a learned potential and then loosely by DFT, which in a few left the potential's cell as it was.", "In our tests the cohesive energies of 22 transition metals missed by 0.4 eV per atom on average, and a compound carries its elements' errors in proportion.", "A label such as Ba1 counts that element's sites, in the structure's order.", "Our list of phases has no other structure of this formula, so none was compared.", "In our tests on compounds of Rh, Ir, Pd, Pt or Au with oxygen or a halogen, the gap in r²SCAN+rVV10 was typically 30 to 50% narrower than HSE06's, which may itself be too wide."], "structure": {"cell": {"a": 7.972, "b": 13.808, "c": 8.254, "beta": 108.79}, "sites": [["Ba", "4i", 0.254, 0, 0.7888], ["Ba", "8j", 0.2328, 0.1623, 0.2115], ["Rh", "2a", 0, 0, 0], ["P", "4g", 0, 0.3334, 0], ["Br", "2d", 0, 0.5, 0.5], ["Br", "4h", 0, 0.1684, 0.5]], "relaxed_in": "r²SCAN+rVV10", "before_relaxation": {"source": "a calculated one from the Alexandria database", "space_group": "C2/m", "cell": {"a": 8.048, "b": 13.937, "c": 8.466, "beta": 108.47}, "sites": [["Ba", "4i", 0.2565, 0, 0.7909], ["Ba", "8j", 0.2329, 0.1631, 0.2093], ["Rh", "2a", 0, 0, 0], ["P", "4g", 0, 0.3334, 0], ["Br", "2d", 0, 0.5, 0.5], ["Br", "4h", 0, 0.1678, 0.5]]}}, "values": {"formation_energy_eV_per_atom": -1.614, "energy_above_hull_meV_per_atom": 0, "cohesive_energy_eV_per_atom": 4.17, "band_gap_eV": 1.78, "gap_is_direct": true, "least_direct_gap_eV": 1.78, "density_g_per_cm3": 4.74, "volume_Å3_per_atom": 35.84, "magnetic_order": "none", "dimensions_of_bonding": 3, "is_polar": false, "nearest_neighbours_Å": {"Ba–Rh": 3.07, "Ba–P": 3.16, "Ba–Br": 3.46}, "neighbours": {"Ba1": "1 Rh at 3.07 Å, 2 P at 3.16 Å and 3 Br (2 at 3.48 and 1 at 3.54 Å)", "Ba2": "1 Rh at 3.07 Å, 2 P at 3.16 Å and 3 Br (2 at 3.46 and 1 at 3.52 Å)", "Rh": "6 Ba at 3.07 Å [octahedron, angles 86 to 94°]", "P": "6 Ba at 3.16 Å", "Br1": "6 Ba (4 at 3.46 and 2 at 3.54 Å)", "Br2": "6 Ba (2 at 3.46, 2 at 3.48 and 2 at 3.52 Å)"}, "lowest_mixture_of_other_formulas": [{"formula": "Ba2PBr", "space_group": "R-3m", "share_of_atoms": 0.667, "formation_energy_eV_per_atom": -1.852, "structure_is_by_analogy": true}, {"formula": "Ba3RhBr2", "space_group": "Immm", "share_of_atoms": 0.188, "formation_energy_eV_per_atom": -1.396, "structure_is_from": "Alexandria"}, {"formula": "Ba2Rh2Br", "space_group": "R-3m", "share_of_atoms": 0.104, "formation_energy_eV_per_atom": -0.943, "structure_is_by_analogy": true}, {"formula": "Ba3Rh", "space_group": "C2/m", "share_of_atoms": 0.042, "formation_energy_eV_per_atom": -0.191, "structure_is_by_analogy": true}], "energy_above_that_mixture_meV_per_atom": -11}, "notes_on_the_results": {"notes": ["Through its 2 P and 3 Br, each Ba shares edges with 8 Ba, and corners with 9 Ba (Ba–P/Br–Ba 81 to 180°). That count leaves out Rh.", "The formation energy is relative to bcc Ba, fcc Rh, black P (measured enthalpies usually start from red P or else from white P, which lies higher) and solid Br₂.", "No moments survive from a start with parallel spins.", "The band gap is direct, at the zone-boundary point k = (0, 1, 0.5). The valence bands are as high at a point near k = (0.53, 0, 0.02), to within 0.01 eV. Here k is in the reciprocal axes of the conventional cell."], "on_the_method": {"known_error": "On compounds with a large volume per atom in our tests, it missed measured formation enthalpies by 0.06 eV per atom and volumes by 1.7% on average. Its competing phases and elements may have used any of our builds. Put on one zero, their energies agreed within 0.13 meV per atom in nine of ten, but about one magnetic run in fifty ended in another state."}}, "run_times": {"relaxation_and_ground_state": ["The learned potential PET-MAD, first guess at the structure, which DFT may not use (12 atoms): 10 s on 4 vCPUs (AMD EPYC).", "r²SCAN+rVV10 single point (12 atoms, 3×3×3 k-mesh, spin-polarised): 25 s on 4 vCPUs (Intel Xeon).", "r²SCAN+rVV10 relaxation, 2 runs (12 atoms): 6 s (3×3×3 k-mesh, 5 steps) and 11 s (100 k-points, 2 steps) on 16 vCPUs.", "r²SCAN+rVV10 single point with band energies, 3 runs (12 atoms, 3×3×3 k-mesh): from 8 s (bands at 82 k-points) to 13 s (bands at 22 k-points) on 16 vCPUs, summing to 29 s.", "Together these used 15 vCPU-minutes."]}}